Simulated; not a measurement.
{"formula": "MgInCl3", "space_group": "Pnma", "property": "refractive index and optical absorption", "method": {"name": "r²SCAN+rVV10 by independent particles, moved to HSE06's gap, without excitons, local fields, phonons or spin–orbit coupling", "program": "dft", "known_error": "In our tests on 54 crystals with direct gaps over 1.2 eV, it missed the refractive index measured below the gap by 3% on average, while Abbe numbers were about a quarter too high, and absorption near the edge was often only half the measured."}, "notes": ["The onsets share the error of HSE06's gap. In our tests on 31 oxides and halides of Zn, Cd, Ga, In, Ge, Sn or Sb, HSE06's gap was nearly always narrower than the measured one, by 0.55 eV on average.", "Coordinates of k are in the reciprocal axes of the conventional cell.", "The remaining notes are on the crystal's structure and ground state.", "The gap of a halide in r²SCAN+rVV10 is typically 25 to 35% too narrow, by our tests."], "values": {"refractive_index_at_long_wavelengths": 2.04, "electronic_permittivity": 4.16, "refractive_index_at_589_nm": 2.16, "refractive_index_at_589_nm_by_polarisation": {"along a": 2.11, "along b": 2.3, "along c": 2.05}, "birefringence_at_long_wavelengths": 0.117, "birefringence_at_589_nm": 0.243, "abbe_number": null, "onset_of_direct_absorption_at_1_per_μm_eV": 2.69, "onset_above_band_gap_eV": 0.0, "onset_of_direct_absorption_at_10_per_μm_eV": 4.17, "direct_absorption_at_589_nm_per_μm": 0, "efficiency_of_an_ideal_solar_cell_0.5_μm_thick_by_direct_absorption_percent": 9.0}, "structure": {"cell": {"a": 8.948, "b": 3.699, "c": 14.638}, "sites": [["Mg", "4c", 0.1602, 0.25, 0.0547], ["In", "4c", 0.4628, 0.25, 0.8242], ["Cl", "4c", 0.0233, 0.25, 0.9018], ["Cl", "4c", 0.177, 0.25, 0.5005], ["Cl", "4c", 0.2714, 0.25, 0.2065]], "relaxed_in": "r²SCAN+rVV10", "starting_structure": "a calculated one from the Alexandria database"}, "ground_state": {"method": "r²SCAN+rVV10", "program": "dft", "energy_above_hull_meV_per_atom": 0, "magnetic_order": "none"}, "notes_on_the_results": {"notes": ["Every transition is moved up by 0.40 eV, which makes the least direct gap 2.69 eV, as in HSE06. That is also its band gap.", "The transition across r²SCAN+rVV10's least direct gap, at a point near k = (0, 0.48, 0), is allowed: its Kane energy 2|p|²/m is 1.44 eV, as a mean over polarisations (0.04 along a, 4.3 along b and 0.00 along c). Several states lie at each end, and the Kane energy is summed over those at one end. Another strong transition lies only 0.05 eV higher, and isn't counted.", "Some polarisation reaches 1 per μm at 2.69 eV, and at 3.96 eV all of them do, a spread of 1.27 eV. By axis, it is first reached at 3.27 eV along a, 2.69 eV along b and 3.96 eV along c.", "Up to 10 eV, the mean ε₂, smoothed by 0.1 eV, has peaks of 1.1 at 2.9 eV, 5.4 at 5.2 eV, 3.7 at 6.5 eV and 3.5 at 7.4 eV.", "The mean index rises by 0.1616 from 656 to 486 nm, for an Abbe number of 7.2, which doesn't count, since the crystal absorbs at or near those wavelengths.", "Sunlight (AM1.5G) offers 4.1 mA/cm² above the band gap of 2.69 eV, of which a film 500 nm thick on a mirror, with no reflection at its front, absorbs 4.1. With only the radiative loss of a perfect absorber with that gap, a film's efficiency would be 9.0%."]}, "run_times": {"this_property": ["HSE06 single point with band energies (20 atoms, 24 k-points, bands at 4 k-points): 26 s on 32 vCPUs (Intel Xeon).", "r²SCAN+rVV10 single point with independent-particle optics (20 atoms, 32 k-points, 177 bands, k·p interpolation between the k-points): 2.5 min on 4 vCPUs (Intel Xeon).", "r²SCAN+rVV10 single point with independent-particle optics (20 atoms, 32 k-points, 1 k-point for the optics, 35 empty bands): 54 s on 4 vCPUs (Intel Xeon).", "Together these used 28 vCPU-minutes."]}}